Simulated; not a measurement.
{"material": "amorphous La₇₄Al₂₀Zr₆ oxide", "nominal_atomic_percent": {"Al": 7.91, "La": 29.25, "O": 60.47, "Zr": 2.37}, "how_its_cells_were_made": "The learned potential PET-MAD-S 1.6 cooled 6 melts of about 101 atoms (starting temperature 3700 to 4200 K) at 81 to 92 K/ps, with its pressure corrected to DFT's, to 45% of their starting temperature, and then to 300 K in a few ps. VASP, in r²SCAN+rVV10 without spin, then relaxed each glass's atoms and volume at 0 K. Springs kept the hot anions from pairing. So fast a quench leaves more disorder than a real glass has, and the composition may really crystallise or unmix.", "cell": "Number 4 of 6. One cell's values scatter about the glass's.", "atoms_in_the_cell": {"Al": 8, "La": 28, "O": 60, "Zr": 3}, "structure": {"method": "A learned potential's quench, last relaxed in r²SCAN+rVV10 by our DFT code.", "cubic_cell_side_angstrom": 11.55, "positions_angstrom": {"Al": [[4.24, 2.36, 6.9], [11.22, 11.49, 8.45], [7.19, 4.05, 2.77], [9.27, 2.47, 9.11], [10.6, 5.15, 8.86], [4.31, 3.22, 9.7], [6.03, 8.4, 3.81], [8.94, 7.34, 10.06]], "La": [[1.99, 4.87, 0.19], [9.2, 10.01, 5.2], [5.82, 11.4, 5.47], [1.23, 2.81, 8.92], [11.28, 8.02, 7.05], [0.67, 6.69, 3.35], [10.64, 0.77, 0.32], [5.93, 6.25, 1.03], [0.81, 2.83, 2.93], [0.92, 10.41, 3.13], [6.81, 1.58, 11.15], [3.42, 10.79, 9.12], [2.87, 8.57, 5.73], [6.83, 4.96, 9.1], [0.41, 8.87, 10.57], [9.74, 4.41, 0.64], [7.59, 2.9, 6.4], [6.51, 7.83, 6.85], [8.46, 1.21, 3.08], [9.26, 8.99, 1.74], [3.0, 8.3, 1.18], [1.7, 0.8, 5.92], [4.53, 2.16, 2.86], [8.81, 6.08, 4.58], [6.0, 10.42, 1.4], [4.77, 5.11, 5.1], [3.25, 6.83, 8.87], [8.28, 10.75, 8.71]], "O": [[5.29, 2.61, 5.48], [4.02, 0.59, 6.99], [4.41, 9.33, 11.24], [7.3, 10.07, 6.76], [5.51, 4.48, 2.94], [0.26, 4.95, 1.75], [2.73, 0.93, 3.92], [9.83, 8.24, 11.21], [6.42, 6.86, 4.52], [5.43, 6.67, 10.04], [9.0, 7.82, 6.15], [3.46, 1.69, 9.95], [5.67, 3.64, 10.74], [7.46, 9.39, 3.49], [2.75, 2.88, 1.44], [2.34, 8.45, 3.5], [5.15, 8.32, 2.32], [11.29, 4.54, 10.34], [8.07, 0.78, 5.38], [9.2, 4.09, 8.41], [3.04, 4.43, 9.62], [1.03, 0.68, 1.7], [0.37, 4.88, 7.72], [7.18, 2.7, 1.67], [5.18, 3.16, 8.15], [1.37, 0.27, 8.26], [4.8, 8.9, 8.42], [6.92, 5.21, 6.73], [1.73, 8.65, 8.31], [2.63, 3.1, 6.82], [0.97, 10.06, 5.45], [4.19, 6.7, 6.66], [6.06, 0.41, 3.26], [8.3, 5.81, 10.67], [8.04, 5.47, 2.16], [5.12, 9.18, 5.11], [9.11, 2.43, 10.85], [10.15, 10.89, 3.13], [10.63, 1.62, 8.45], [3.63, 6.14, 1.24], [0.41, 2.61, 5.26], [1.25, 6.85, 5.77], [4.52, 0.74, 0.89], [10.15, 7.76, 3.53], [10.55, 10.85, 9.95], [8.01, 3.59, 4.25], [10.99, 5.14, 4.7], [8.2, 11.48, 0.98], [0.42, 8.92, 1.39], [2.05, 10.79, 11.03], [7.76, 8.26, 9.06], [7.78, 1.64, 8.65], [10.26, 6.88, 8.9], [2.36, 4.7, 4.3], [10.36, 10.41, 7.33], [7.05, 8.36, 0.36], [10.24, 2.45, 1.97], [6.45, 10.8, 10.18], [1.94, 7.13, 10.83], [0.9, 2.11, 11.04]], "Zr": [[1.03, 4.5, 5.8], [5.98, 8.71, 10.17], [2.52, 1.09, 0.3]]}}, "density": {"method": "The volume that VASP's r²SCAN+rVV10 gave after the learned potential's quench.", "known_error": "It was 4% from the measured density (root mean square) in 45 oxide glasses and dense films.", "g_per_cm3": 5.75}, "thermal_conductivity": {"method": "Calculated by the harmonic theory of Allen and Feldman, in r²SCAN+rVV10 without spin, by our plane-wave PAW DFT code. That relaxed the cell's atoms again at its volume, to 0.003 eV/Å, and found its force constants by perturbation theory, at 500 eV and Γ. They were interpolated to 4×4×4 wavevectors, with the long-ranged forces of the Born charges. A mode's diffusivity sums its couplings to the others by the heat flux, and we gave that sum's delta function a Gaussian's standard deviation of 0.9 meV, which is four spacings of the lower half of the modes. The modes have Bose–Einstein statistics, and the structure is frozen at every temperature. Anharmonicity, the long free paths of sound waves, any electrons' heat and a film's interfaces are left out.", "known_error": "It usually reads low, and it failed its check on films. For about 55 bulk oxide glasses at room temperature, it gave a median 0.8 of the measured value, and 0.65 to 1.1 for eight in ten. About a quarter of those were measured as diffusivities, which we multiplied by our own heat capacities. For 19 oxide and nitride films the median was 0.8 too, but that range was 0.5 to 1.6, and it predicted the changes between one laboratory's films no better than assuming none. In–Zn and In–Ga–Zn oxides read 0.45 to 0.75, and no oxide of Hf or Zr could be checked. Other temperatures are nearly unchecked, and the cold values can be much lower still, as Si₃N₄'s was at 100 K.", "at_300_k_w_per_m_k": 0.736, "along_x_y_and_z_at_300_k_w_per_m_k": [0.754, 0.694, 0.759], "by_temperature_w_per_m_k": {"100 K": 0.43, "150 K": 0.561, "200 K": 0.646, "250 K": 0.7, "300 K": 0.736, "400 K": 0.778, "500 K": 0.8, "600 K": 0.813}}, "dielectric_response": {"method": "Perturbation theory in r²SCAN+rVV10 by our DFT code, on a shifted 2×2×2 mesh, with the ions' part from the harmonic modes at Γ. One soft mode can dominate that part in a cell.", "known_error": "These weren't themselves checked against measurements. In 356 oxide cells both constants were a median 2% above those of a method in VASP, whose static constant erred by about 25% against measured oxides. That one was 1.6 to 1.8 times too high for five of nine films with much La or Zr, and only 0.4 to 0.6 of the four highest measured constants, those of Nb₂O₅, SrTa₂O₆, LaLuO₃ and a bismuth borate.", "electronic_dielectric_constant": 4.04, "static_dielectric_constant": 24.2, "mean_born_charges_e": {"Al": 2.64, "La": 4.05, "O": -2.48, "Zr": 4.85}}, "run_times": ["r²SCAN+rVV10 relaxation, perturbation theory with a field and Allen–Feldman sums in our DFT code (99 atoms): 623 s on 16 vCPUs (AMD EPYC)."]}